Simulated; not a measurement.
{"formula": "Sr3MnTa2O9", "space_group": "P-3m1", "property": "relaxed structure and formation energy", "method": {"name": "r²SCAN+U (U = 1.7 eV on Mn)", "program": "dft", "known_error": "On oxides and halides with a U in our tests, it missed measured formation enthalpies by 0.03 eV per atom and volumes by 1% on average. Its competing phases and elements may have used any of our builds. Put on one zero, their energies agreed within 0.13 meV per atom in nine of ten, but about one magnetic run in fifty ended in another state."}, "notes": ["The values with spin–orbit coupling rest on a further run, with no atom moved and the spins started along c. All the others leave it out.", "The hull is built from a list of measured and predicted phases of these elements, in the same method. Most of those were relaxed by a learned potential and then loosely by DFT, which in a few left the potential's cell as it was.", "The energies of the metals with a U, and of O₂, F₂ and Cl₂, each have a shift that is fitted to measured formation enthalpies.", "A label such as Sr1 counts that element's sites, in the structure's order.", "The formation energy is relative to fcc Sr (ferromagnetic in r²SCAN, unlike the real metal; the moments lower that metal by about 8 meV per Sr atom), Mn's fitted energy, bcc Ta and O₂'s fitted energy.", "Our list of phases has no other structure of this formula, so none was compared.", "Its gap is called direct or indirect in the zone of the magnetic cell, which is twice as large as the crystal's primitive cell and folds its bands.", "In our tests on oxides of divalent Mn or Ni, the gap in r²SCAN with a U was mostly too narrow, by up to 1.8 eV.", "r²SCAN+U can choose the wrong magnetic order, or give one to a crystal that really has none."], "caution": "Some of these results are doubtful; see the notes after them.", "values": {"formation_energy_eV_per_atom": -3.227, "energy_above_hull_meV_per_atom": 0, "band_gap_eV": 1.99, "gap_is_direct": false, "least_direct_gap_eV": 2.12, "density_g_per_cm3": 6.86, "volume_Å3_per_atom": 13.29, "magnetic_order": "antiferromagnetic", "kind_of_order_is_decided_in_this_method": true, "net_moment_μB_per_formula_unit": 0.0, "formation_energy_with_spin_orbit_eV_per_atom": -3.226, "band_gap_with_spin_orbit_eV": 1.92, "dimensions_of_bonding": 3, "is_polar": false, "nearest_neighbours_Å": {"Ta–O": 1.91, "Mn–O": 2.11, "Sr–O": 2.84}, "neighbours": {"Sr1": "12 O (6 at 2.84 and 6 at 2.86 Å) [SrO₁₂ cuboctahedron]", "Sr2": "12 O (6 at 2.86, 3 at 2.88 and 3 at 2.90 Å) [SrO₁₂ cuboctahedron]", "Mn": "6 O at 2.11 Å [MnO₆ octahedron]", "Ta": "6 O (3 at 1.91 and 3 at 2.06 Å) [TaO₆ octahedron]", "O1": "2 Ta at 2.06 Å (180° apart) and 4 Sr (2 at 2.86 and 2 at 2.90 Å)", "O2": "1 Ta at 1.91 Å, 1 Mn at 2.11 Å (Ta–O–Mn 177°) and 4 Sr (1 at 2.84, 2 at 2.86 and 1 at 2.88 Å)"}, "shortest_distances_of_other_pairs_Å": {"Sr–Ta": 3.44, "Sr–Mn": 3.49}, "lowest_mixture_of_other_formulas": [{"formula": "Sr5Ta4O15", "space_group": "P-3c1", "share_of_atoms": 0.533, "formation_energy_eV_per_atom": -3.421, "structure_is_from": "the Materials Project"}, {"formula": "Sr4Ta2O9", "space_group": "P2_1/c", "share_of_atoms": 0.333, "formation_energy_eV_per_atom": -3.365, "structure_is_from": "Alexandria"}, {"formula": "MnO", "space_group": "Fm-3m", "share_of_atoms": 0.133, "formation_energy_eV_per_atom": -1.97, "structure_is_from": "the Materials Project"}], "energy_above_that_mixture_meV_per_atom": -18}, "structure": {"cell": {"a": 5.715, "c": 7.049}, "sites": [["Sr", "1a", 0, 0, 0], ["Sr", "2d", "1/3", "2/3", 0.338], ["Mn", "1b", 0, 0, 0.5], ["Ta", "2d", "1/3", "2/3", 0.8259], ["O", "3e", 0.5, 0, 0], ["O", "6i", 0.1717, 0.8283, 0.6779]], "relaxed_in": "r²SCAN+U (U = 1.7 eV on Mn)", "before_relaxation": {"source": "a calculated one, made by putting other elements into a structure from the Materials Project or the Crystallography Open Database and relaxing it with the learned potential PET-OMat", "space_group": "P-3m1", "cell": {"a": 5.769, "c": 7.105}, "sites": [["Sr", "1a", 0, 0, 0], ["Sr", "2d", "1/3", "2/3", 0.3381], ["Mn", "1b", 0, 0, 0.5], ["Ta", "2d", "1/3", "2/3", 0.826], ["O", "3e", 0.5, 0, 0], ["O", "6i", 0.1717, 0.8283, 0.6777]]}}, "notes_on_the_results": {"notes": ["A learned potential took the relaxation's first steps, and DFT finished it. Its relaxation looked for no distortion of lower symmetry, except any that an order of spins or orbitals brings. A separate calculation of its harmonic phonons, in the same method, gave an imaginary mode. That may mean that the crystal would distort at 0 K, but in a metal or a magnet it can also be only an error of that calculation. These values are for the structure as given.", "Through its 12 O, Sr1 shares faces with 6 Sr, 2 Mn and 6 Ta, and corners with 12 Sr. Through its 12 O, Sr2 shares faces with 6 Sr, 3 Mn and 5 Ta, and corners with 12 Sr. Through its 6 O, Mn shares faces with 8 Sr, and corners with 6 Ta. Through its 6 O, Ta shares faces with 8 Sr, and corners with 3 Mn and 3 Ta (Ta–O–Ta 180°).", "The relaxed crystal is itself among the listed phases, one built by analogy with a form of Sr₃NiTa₂O₉.", "Occupations of the d shells' natural orbitals, out of 1 for each spin, with U = 1.7 eV on Mn: Mn, majority 0.99 × 5 and minority 0.10 × 2, 0.04 × 3."]}, "run_times": {"relaxation_and_ground_state": ["r²SCAN+U single point, 5 runs (spin-polarised): from 8 s (15 atoms, 48 k-points, light settings) to 24 s (30 atoms, 24 k-points, light settings) on 4 vCPUs (AMD EPYC), summing to 78 s.", "r²SCAN+U single point, 4 runs (spin-polarised): from 8 s (15 atoms, 288 k-points) to 31 s (30 atoms, 144 k-points) on 16 vCPUs (AMD EPYC), summing to 61 s.", "r²SCAN+U relaxation (15 atoms, 4×4×4 k-mesh, spin-polarised, 6 steps): 13 s on 16 vCPUs (AMD EPYC).", "r²SCAN+U single point with band energies, 4 runs (30 atoms, spin-polarised): from 23 s (18 k-points, bands at 13 k-points) to 89 s (144 k-points, bands at 72 k-points) on 16 vCPUs (AMD EPYC), summing to 3.8 min.", "r²SCAN+U+SOC single point with band energies (30 atoms, 18 k-points, bands at 13 k-points): 2.6 min on 16 vCPUs (AMD EPYC).", "Together these used 2.1 vCPU-hours."]}}